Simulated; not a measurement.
{"formula": "DyCoC2", "space_group": "Amm2", "property": "electron–phonon coupling and superconductivity", "method": {"name": "Harmonic phonons and their coupling to the electrons by linear response in r²SCAN, without spin–orbit coupling, and then the isotropic Eliashberg equations, with an assumed μ* of 0.13, the conventional value (arXiv:cond-mat/9604124), which we take at the phonons' root mean square energy", "program": "our DFT code", "known_error": "In our tests on 39 superconductors it gave 0.3 to 5.5 times the measured transition temperature, and typically 1.3 times, on 20 its λ was typically 1.5 times the value inferred from experiment, and a few metals that hardly superconduct, or don't, got transitions of up to 12 K, but no crystal in those tests has 4f moments."}, "notes": ["The mesh of phonons stands for a supercell 11 Å wide. The electrons' smearing of 0.4 eV, with which the phonons were calculated, can hide a weak charge-density wave. For the sums over the Fermi surface, the phonons and their coupling were interpolated onto a much denser mesh.", "The 4f moments of Dy, which would break the pairs and could remove any transition, are left out.", "A transition temperature of zero means that none was found down to 0.1 K.", "The remaining notes are on the crystal's structure and ground state.", "The crystal lies 5 meV per atom above another structure of this formula, one built by analogy with a form of SmCoC₂, in space group Cc.", "Dy is calculated as trivalent, with its 4f electrons held in the core, so their moment and levels are left out. Its PAW file is pslibrary's, regenerated with an added f projector that was set by agreement with VASP.", "r²SCAN puts the magnetic metals Cr, Fe and Co too low in energy beside many of their compounds, so one that has been made can seem unstable, most of all where that element is among its competing phases."], "caution": "Some of these results are doubtful; see the notes after them.", "structure": {"cell": {"a": 3.561, "b": 4.467, "c": 5.956}, "sites": [["Dy", "2a", 0, 0, 0], ["Co", "2b", 0.5, 0, 0.3848], ["C", "4e", 0.5, 0.154, 0.693]], "relaxed_in": "r²SCAN", "starting_structure": "a calculated one from the Materials Project"}, "values": {"electron_phonon_coupling_lambda": 0.25, "lambda_by_the_element_that_moves": {"Dy": 0.06, "Co": 0.09, "C": 0.1}, "three_lowest_branches_share_of_lambda_percent": 21, "most_strongly_coupled_share_of_the_zone_that_gives_half_of_lambda_percent": 21, "superconducting_temperature_without_4f_moments_K": 0.0, "superconducting_temperature_at_other_mu_star_without_4f_moments_K": {"0.10": 0, "0.16": 0}, "superconducting_temperature_anisotropic_without_4f_moments_K": 0.0, "sommerfeld_coefficient_with_phonon_enhancement_mJ_per_K2_per_mol_of_formula_units": 3.7, "states_of_both_spins_at_fermi_level_per_eV_per_atom": 0.32, "plasma_energy_eV": 2.2, "root_mean_square_fermi_speed_1e6_m_per_s": 0.26, "coupling_weighted_logarithmic_mean_phonon_energy_meV": 31, "coupling_weighted_root_mean_square_phonon_energy_meV": 46, "lambda_times_mean_square_phonon_energy_meV2": 520, "phonon_energy_below_which_half_of_lambda_lies_meV": 30, "highest_phonon_energy_meV": 160}, "ground_state": {"method": "r²SCAN", "program": "our DFT code", "energy_above_hull_meV_per_atom": 5, "magnetic_order_without_4f_moments": "none"}, "notes_on_the_results": {"notes": ["The density of states is averaged over much less than 0.1 eV, and a mean over that range differs from it.", "With an eighth of the points on the mesh for the Fermi surface, λ comes out within 1%. The density of states on the mesh for the Fermi surface is 4% below the converged one, so λ is probably about as much too low. The figure that is given for the states at the Fermi level is the converged one, and not the mesh's. The phonons' own mesh wasn't refined. At q = (0, 0, 1), q = (0, 0.5, 0.5), q = (0.5, 0, 1) and q = (0.5, 0.5, 0.5) in the reciprocal axes of the cell that is given, where a distortion would double the primitive cell, the phonons are merely interpolated, so an instability there could be missed."]}, "run_times": {"this_property": ["Our DFT code, r²SCAN single point (4 atoms, 180 k-points): 7 s on 4 vCPUs (Intel Xeon).", "Our DFT code, r²SCAN relaxation (4 atoms, 800 k-points, 3 steps): 21 s on 4 vCPUs (Intel Xeon).", "Our DFT code, r²SCAN relaxation (4 atoms, 4,500 k-points, 4 steps): 30 s on 16 vCPUs (Intel Xeon).", "Our DFT code, r²SCAN DFPT electron–phonon coupling with its ground state, Boltzmann resistivity and Eliashberg equations (4 atoms, 972 k-points, 36-point q-mesh, 18,432-point fine k- and q-mesh): 8.2 min on 60 vCPUs (AMD EPYC).", "Together these used 8.4 vCPU-hours."]}}